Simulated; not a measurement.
{"material": "amorphous Mg₀.₇Hf₀.₃O₁.₃ on monolayer MoS₂", "family": "amorphous insulators on monolayer channels", "design": {"channel": "MoS2", "host": "Mg", "guest": "Hf", "share": 0.3, "nitrogen": 0}, "what": "one periodic stack of amorphous Mg₀.₇Hf₀.₃O₁.₃ and monolayer MoS₂, with two interfaces", "formula": "Hf17Mg39Mo12H8O77S24", "method": "A stack is periodic, with one perfect trigonal prismatic sheet of 12 formula units between the two faces of a film of the insulator. The film was melted and quenched alone by the learned potential PET-MAD, with every mass set to 25 u, and four hydrogens on each face, which extra anions balance (two H₂O in an oxide). Restraints kept it within 21 Å, the anions apart, and each hydrogen on an anion near its face. That potential, with D3's dispersion, laid the sheet on the film and set the stack's height. Then r²SCAN+rVV10 relaxed its atoms for up to about eight steps at Γ, and r²SCAN at one other k-point lined up the sheet and the film's middle by the potentials at their atoms. The insulator's edges are medians over 6 cells of the glass alone, which PET-MAD quenched and r²SCAN relaxed. They are from PBE0 with 1/ε∞ of exact exchange, in one snapshot of PET-MAD's zero-point and 300 K vibrations. The sheet is cut from the 2H crystal, as r²SCAN+rVV10 relaxes that. Its edges are the free sheet's in HSE06, each moved as spin–orbit coupling moves r²SCAN's. The code is our DFT code, but for the crystal, the spin–orbit shifts and the glass's ε∞, which are VASP's.", "check_against_measurements": {"summary": "This method failed its check, against 20 barriers for holes by photoemission on MoS₂ and WS₂ of one or more layers. A change of insulator was 1.31 eV off (root mean square), where 0.5 was allowed and predicting no change gives 1.28. The values were 1.0 eV off, and the worst, one each of TiO₂ and ZnO, 2.5 eV. Three changes of channel on silica were 0.95 eV off, against 0.57. Six conduction edges by internal photoemission were from 0.4 eV too low to 1.4 eV too high. These figures are from before hydrogen was tethered to the anions in the melt. The channel's gap, which the barrier for electrons subtracts, is unchecked, as are the density, the permittivity and the bonds.", "properties": {}}, "caveats": ["The barriers rest on the dipoles of the film's faces, which the potential and the assumed amount of hydrogen set, and the standard errors leave that out. The potential feels no long-range field, and nothing keeps a film unpolarised. So a stack's barriers are for the film's middle, between faces whose own can differ by 2 eV. An insulator that is grown on a sheet may meet it quite differently, and its screening of the sheet's gap isn't included.", "A stack has a gap if r²SCAN gives it over 0.3 eV at its one k-point. The others are averaged in, and the mean is unsound if they are the majority.", "By our own rule, a cell is partly crystallised if its cations' strongest Bragg peak is over half a perfect crystal's. Glassy ones have 0.15 to 0.4 of it, and some lie between.", "The hybrid's gaps of these glasses can miss those of real films by about 2 eV either way. Silica's is 9.9 eV against a measured 8.9 (Afanas'ev and Stesmans, 2000).", "The quick quench leaves defects in some films, such as molecules of water, or silicon with under four anions."], "this_stack": {"electron_barrier_ev": 3.033, "hole_barrier_ev": 0.871, "r2scan_gap_at_one_k_point_ev": 1.416}, "mean_of_all_stacks": {"electron_barrier_ev": 3.022, "hole_barrier_ev": 0.886, "percent_with_a_gap": 100.0}, "partly_crystallised": false, "strongest_bragg_peak_of_the_cations": 0.232, "closest_pair_across_without_hydrogen": {"atoms": "S–Mg", "angstrom": 2.77}, "hydrogens_on_no_anion": 0, "oxygens_with_two_or_more_hydrogens": 0, "quench_ps": 15.3, "structure_from_learned_potential": {"lattice_angstrom": [[11.0, 0.0, 0.0], [-5.5, 9.526, 0.0], [0.0, 0.0, 24.161]], "sites_fractional": [["Mo", 0.1721, 0.665, 0.0647], ["S", 0.8364, 0.3318, 0.0002], ["S", 0.8378, 0.3334, 0.1289], ["Mo", 0.3382, 0.9997, 0.0658], ["S", 0.005, 0.6659, 0.0011], ["S", 0.0027, 0.6624, 0.1279], ["Mo", 0.1703, 0.1664, 0.0648], ["S", 0.8366, 0.833, 0.0012], ["S", 0.8363, 0.8332, 0.1302], ["Mo", 0.3366, 0.4983, 0.0645], ["S", 0.0024, 0.1645, 0.0003], ["S", 0.0043, 0.1674, 0.1294], ["Mo", 0.5037, 0.8326, 0.0658], ["S", 0.1716, 0.4993, 0.9998], ["S", 0.1705, 0.4979, 0.1288], ["Mo", 0.5032, 0.3323, 0.0643], ["S", 0.1705, 0.9977, 0.0022], ["S", 0.1714, 0.0012, 0.1295], ["Mo", 0.67, 0.6668, 0.0656], ["S", 0.3367, 0.3322, 0.9998], ["S", 0.3376, 0.3328, 0.1291], ["Mo", 0.8373, 0.9997, 0.0657], ["S", 0.5036, 0.6666, 0.001], ["S", 0.502, 0.6641, 0.1296], ["Mo", 0.67, 0.1665, 0.0653], ["S", 0.3383, 0.8338, 0.0011], ["S", 0.3363, 0.8323, 0.13], ["Mo", 0.836, 0.4978, 0.0642], ["S", 0.5033, 0.1651, 0.0006], ["S", 0.5038, 0.1679, 0.1296], ["Mo", 0.0029, 0.8323, 0.0656], ["S", 0.6708, 0.5021, 0.0006], ["S", 0.6702, 0.4986, 0.1288], ["Mo", 0.0038, 0.3324, 0.0642], ["S", 0.6716, 0.9997, 0.0021], ["S", 0.6709, 0.0008, 0.13], ["Mg", 0.4123, 0.2883, 0.6498], ["O", 0.7314, 0.1694, 0.3456], ["O", 0.866, 0.9856, 0.2909], ["Mg", 0.1795, 0.816, 0.2839], ["O", 0.3309, 0.404, 0.6784], ["O", 0.369, 0.9629, 0.2703], ["O", 0.9085, 0.6503, 0.5558], ["O", 0.095, 0.4939, 0.6078], ["Hf", 0.8082, 0.7438, 0.7215], ["Hf", 0.0938, 0.0126, 0.637], ["O", 0.7495, 0.4989, 0.3956], ["O", 0.0925, 0.1383, 0.7949], ["Hf", 0.8369, 0.5878, 0.4693], ["Mg", 0.1589, 0.3321, 0.4359], ["O", 0.2122, 0.1321, 0.274], ["O", 0.6667, 0.7352, 0.5904], ["O", 0.5328, 0.6313, 0.3639], ["O", 0.6073, 0.0008, 0.7729], ["Mg", 0.0058, 0.9464, 0.4096], ["O", 0.8213, 0.6062, 0.6633], ["Mg", 0.2808, 0.5355, 0.6385], ["Hf", 0.4222, 0.5539, 0.744], ["O", 0.5643, 0.7833, 0.2573], ["O", 0.3962, 0.8495, 0.4525], ["Mg", 0.591, 0.1093, 0.8331], ["O", 0.3578, 0.544, 0.5643], ["O", 0.0388, 0.1851, 0.652], ["O", 0.8181, 0.9452, 0.3942], ["O", 0.3175, 0.3149, 0.4736], ["Mg", 0.3717, 0.7022, 0.5145], ["O", 0.1205, 0.6253, 0.2478], ["Mg", 0.3806, 0.0901, 0.7412], ["Mg", 0.4464, 0.8524, 0.29], ["Mg", 0.254, 0.2473, 0.8486], ["O", 0.1967, 0.4489, 0.7524], ["Mg", 0.0603, 0.5417, 0.4353], ["O", 0.4244, 0.318, 0.3419], ["O", 0.2889, 0.4709, 0.2616], ["O", 0.1754, 0.0596, 0.8785], ["O", 0.2463, 0.4681, 0.3714], ["O", 0.4228, 0.6964, 0.6841], ["O", 0.5557, 0.9514, 0.8799], ["O", 0.3939, 0.399, 0.8018], ["Mg", 0.5988, 0.501, 0.3523], ["Mg", 0.7968, 0.337, 0.3959], ["O", 0.4498, 0.014, 0.6724], ["O", 0.7838, 0.4326, 0.7667], ["O", 0.8472, 0.9938, 0.8536], ["Mg", 0.947, 0.2977, 0.6214], ["O", 0.2871, 0.1324, 0.5929], ["O", 0.6162, 0.5719, 0.7414], ["Mg", 0.4585, 0.4984, 0.5044], ["Hf", 0.7216, 0.5911, 0.5905], ["O", 0.8764, 0.4227, 0.4749], ["Hf", 0.3538, 0.9755, 0.6025], ["O", 0.6057, 0.3855, 0.6111], ["O", 0.801, 0.2552, 0.565], ["Mg", 0.9116, 0.6515, 0.3436], ["O", 0.0266, 0.814, 0.2413], ["O", 0.8041, 0.2562, 0.862], ["Hf", 0.6328, 0.8497, 0.8295], ["O", 0.2219, 0.5499, 0.4682], ["O", 0.1409, 0.853, 0.6172], ["O", 0.7296, 0.8555, 0.7544], ["O", 0.0566, 0.6099, 0.7068], ["Mg", 0.762, 0.0425, 0.7197], ["Mg", 0.4356, 0.8537, 0.7346], ["O", 0.0681, 0.8545, 0.3498], ["O", 0.0545, 0.2561, 0.5163], ["O", 0.0426, 0.2948, 0.3003], ["O", 0.5229, 0.1147, 0.5608], ["O", 0.7, 0.9894, 0.6415], ["O", 0.9693, 0.804, 0.7724], ["O", 0.0621, 0.5678, 0.8256], ["Mg", 0.7171, 0.8387, 0.4641], ["O", 0.8611, 0.7846, 0.4656], ["Hf", 0.2406, 0.2966, 0.3145], ["O", 0.4718, 0.1835, 0.8157], ["Mg", 0.0296, 0.8481, 0.517], ["Mg", 0.5508, 0.0403, 0.3911], ["O", 0.6277, 0.7082, 0.875], ["O", 0.1243, 0.1663, 0.3807], ["O", 0.6599, 0.16, 0.4569], ["Mg", 0.1785, 0.1556, 0.5233], ["Mg", 0.998, 0.9362, 0.8388], ["O", 0.8978, 0.8885, 0.6632], ["Mg", 0.1614, 0.4496, 0.5394], ["O", 0.0067, 0.9916, 0.5613], ["Mg", 0.6513, 0.3062, 0.5373], ["Mg", 0.9382, 0.4066, 0.7335], ["Hf", 0.0974, 0.7226, 0.7722], ["Mg", 0.5449, 0.99, 0.5069], ["O", 0.9836, 0.5106, 0.357], ["Hf", 0.5754, 0.3842, 0.793], ["Hf", 0.145, 0.2532, 0.7231], ["O", 0.5176, 0.6876, 0.4697], ["Mg", 0.8573, 0.4639, 0.8431], ["O", 0.8069, 0.2925, 0.6731], ["O", 0.0542, 0.7104, 0.4547], ["Hf", 0.8502, 0.2014, 0.4936], ["O", 0.2838, 0.8807, 0.7634], ["Hf", 0.1347, 0.5089, 0.3105], ["O", 0.9393, 0.7521, 0.8809], ["Mg", 0.023, 0.6359, 0.6271], ["O", 0.9518, 0.2697, 0.417], ["O", 0.3831, 0.0621, 0.3854], ["O", 0.7391, 0.9917, 0.5146], ["Mg", 0.3147, 0.179, 0.4191], ["Mg", 0.5407, 0.8004, 0.6208], ["Mg", 0.7087, 0.3989, 0.6859], ["Mg", 0.2166, 0.5246, 0.8295], ["O", 0.1358, 0.3407, 0.8682], ["Hf", 0.6965, 0.8099, 0.3254], ["Mg", 0.3732, 0.1171, 0.3078], ["Hf", 0.3997, 0.6803, 0.3996], ["Hf", 0.9588, 0.1941, 0.8344], ["O", 0.5184, 0.2872, 0.7153], ["Hf", 0.8925, 0.1395, 0.3478], ["O", 0.6866, 0.4592, 0.8642], ["O", 0.549, 0.8698, 0.3593], ["Mg", 0.2325, 0.8833, 0.4214], ["O", 0.2263, 0.121, 0.7023], ["O", 0.4193, 0.6941, 0.7988], ["Mg", 0.0304, 0.9621, 0.2829], ["O", 0.1662, 0.0056, 0.4666], ["O", 0.9315, 0.2242, 0.7549], ["Mg", 0.8142, 0.9434, 0.5895], ["O", 0.4168, 0.842, 0.5716], ["Mg", 0.7369, 0.6335, 0.8984], ["Mg", 0.6575, 0.139, 0.6271], ["O", 0.7579, 0.6716, 0.3139], ["O", 0.2756, 0.7105, 0.3376], ["O", 0.6454, 0.4908, 0.5119], ["H", 0.5978, 0.796, 0.2199], ["H", 0.3823, 0.5489, 0.2556], ["H", 0.0198, 0.8041, 0.202], ["H", 0.0618, 0.6024, 0.2156], ["H", 0.9985, 0.7678, 0.9125], ["H", 0.2154, 0.029, 0.9065], ["H", 0.7954, 0.25, 0.902], ["H", 0.5401, 0.9313, 0.9187]]}, "structure_after_r2scan": {"lattice_angstrom": [[11.0, 0.0, 0.0], [-5.5, 9.526, 0.0], [0.0, 0.0, 24.161]], "sites_fractional": [["Mo", 0.1406, 0.5958, 0.068], ["S", 0.8061, 0.2621, 0.0031], ["S", 0.8064, 0.2622, 0.1324], ["Mo", 0.3073, 0.9291, 0.068], ["S", 0.9733, 0.5953, 0.0031], ["S", 0.9719, 0.5947, 0.1317], ["Mo", 0.14, 0.0962, 0.0678], ["S", 0.8054, 0.7608, 0.004], ["S", 0.8064, 0.763, 0.1326], ["Mo", 0.306, 0.429, 0.0685], ["S", 0.9745, 0.0965, 0.0027], ["S", 0.9737, 0.0962, 0.1327], ["Mo", 0.4733, 0.7616, 0.0678], ["S", 0.1405, 0.4297, 0.0034], ["S", 0.139, 0.4285, 0.133], ["Mo", 0.4724, 0.262, 0.0682], ["S", 0.1406, 0.9292, 0.0037], ["S", 0.1411, 0.93, 0.1326], ["Mo", 0.6385, 0.5946, 0.0684], ["S", 0.3065, 0.2633, 0.0034], ["S", 0.3059, 0.2621, 0.1331], ["Mo", 0.8078, 0.9302, 0.0676], ["S", 0.4721, 0.5944, 0.0033], ["S", 0.4725, 0.5951, 0.1331], ["Mo", 0.6392, 0.0959, 0.0678], ["S", 0.3071, 0.7621, 0.003], ["S", 0.3082, 0.7632, 0.1325], ["Mo", 0.8053, 0.4284, 0.0677], ["S", 0.4726, 0.0961, 0.0031], ["S", 0.4729, 0.0955, 0.133], ["Mo", 0.9737, 0.7626, 0.068], ["S", 0.6383, 0.4283, 0.0034], ["S", 0.6392, 0.4282, 0.133], ["Mo", 0.9736, 0.2624, 0.0677], ["S", 0.6401, 0.9285, 0.0037], ["S", 0.641, 0.93, 0.132], ["Mg", 0.4214, 0.3108, 0.6491], ["O", 0.7337, 0.1801, 0.3427], ["O", 0.8669, 0.9911, 0.2882], ["Mg", 0.1826, 0.8151, 0.2881], ["O", 0.3405, 0.4277, 0.6785], ["O", 0.3647, 0.9664, 0.2665], ["O", 0.9174, 0.6683, 0.5549], ["O", 0.1054, 0.5169, 0.606], ["Hf", 0.8197, 0.767, 0.7215], ["Hf", 0.104, 0.0346, 0.6361], ["O", 0.7568, 0.5166, 0.3928], ["O", 0.1052, 0.1631, 0.7958], ["Hf", 0.8461, 0.6058, 0.4666], ["Mg", 0.1635, 0.3441, 0.4334], ["O", 0.2063, 0.1302, 0.2714], ["O", 0.6789, 0.758, 0.5907], ["O", 0.5365, 0.6417, 0.3648], ["O", 0.6197, 0.0252, 0.7724], ["Mg", 0.0111, 0.959, 0.4091], ["O", 0.8292, 0.6291, 0.6629], ["Mg", 0.2918, 0.5583, 0.6362], ["Hf", 0.4314, 0.5774, 0.7436], ["O", 0.5616, 0.7876, 0.2557], ["O", 0.4068, 0.8684, 0.4516], ["Mg", 0.6059, 0.1386, 0.8309], ["O", 0.3646, 0.5599, 0.562], ["O", 0.0495, 0.2103, 0.6511], ["O", 0.8207, 0.9566, 0.392], ["O", 0.3255, 0.331, 0.4707], ["Mg", 0.3822, 0.7219, 0.5135], ["O", 0.1519, 0.6404, 0.2436], ["Mg", 0.3898, 0.1144, 0.7409], ["Mg", 0.4467, 0.8601, 0.2884], ["Mg", 0.2646, 0.2733, 0.8494], ["O", 0.2075, 0.4707, 0.7542], ["Mg", 0.0691, 0.5615, 0.4307], ["O", 0.425, 0.3245, 0.3377], ["O", 0.2954, 0.4741, 0.2589], ["O", 0.189, 0.0881, 0.8839], ["O", 0.2502, 0.4776, 0.3687], ["O", 0.4333, 0.719, 0.6836], ["O", 0.5734, 0.9864, 0.8804], ["O", 0.4058, 0.4252, 0.8033], ["Mg", 0.5981, 0.5091, 0.3504], ["Mg", 0.8028, 0.3515, 0.3924], ["O", 0.459, 0.0365, 0.6721], ["O", 0.7926, 0.4532, 0.7669], ["O", 0.8601, 0.0222, 0.8547], ["Mg", 0.9563, 0.3214, 0.6197], ["O", 0.297, 0.1535, 0.5926], ["O", 0.6263, 0.5962, 0.7425], ["Mg", 0.4667, 0.514, 0.5023], ["Hf", 0.7314, 0.6121, 0.5891], ["O", 0.8867, 0.4397, 0.4709], ["Hf", 0.3629, 0.9953, 0.6023], ["O", 0.614, 0.4069, 0.6107], ["O", 0.8092, 0.2769, 0.5632], ["Mg", 0.9107, 0.6636, 0.3347], ["O", 0.0039, 0.7796, 0.2529], ["O", 0.8165, 0.2837, 0.8607], ["Hf", 0.6422, 0.8756, 0.8302], ["O", 0.2314, 0.5696, 0.4648], ["O", 0.1502, 0.8746, 0.6181], ["O", 0.7431, 0.8786, 0.757], ["O", 0.067, 0.6316, 0.7064], ["Mg", 0.775, 0.0623, 0.719], ["Mg", 0.447, 0.8794, 0.7335], ["O", 0.0712, 0.8661, 0.3506], ["O", 0.0622, 0.2756, 0.5139], ["O", 0.0449, 0.3022, 0.2972], ["O", 0.5308, 0.1341, 0.56], ["O", 0.71, 0.012, 0.6412], ["O", 0.9786, 0.8231, 0.7735], ["O", 0.0744, 0.5959, 0.8268], ["Mg", 0.7248, 0.8568, 0.4639], ["O", 0.8689, 0.8023, 0.4653], ["Hf", 0.2392, 0.298, 0.3113], ["O", 0.4813, 0.2087, 0.8168], ["Mg", 0.0369, 0.8654, 0.5169], ["Mg", 0.5545, 0.0512, 0.3905], ["O", 0.6338, 0.7425, 0.8826], ["O", 0.1289, 0.1764, 0.3792], ["O", 0.6666, 0.1758, 0.4546], ["Mg", 0.187, 0.1742, 0.5218], ["Mg", 0.0143, 0.9673, 0.8385], ["O", 0.9091, 0.9151, 0.6651], ["Mg", 0.1687, 0.4696, 0.5367], ["O", 0.0156, 0.0114, 0.5609], ["Mg", 0.6566, 0.3262, 0.537], ["Mg", 0.9456, 0.4278, 0.7319], ["Hf", 0.1093, 0.7454, 0.7713], ["Mg", 0.5539, 0.0099, 0.5062], ["O", 0.9882, 0.5235, 0.3512], ["Hf", 0.5853, 0.4097, 0.7929], ["Hf", 0.1553, 0.2758, 0.7221], ["O", 0.5261, 0.7053, 0.4689], ["Mg", 0.8685, 0.4892, 0.8428], ["O", 0.8169, 0.3182, 0.6715], ["O", 0.063, 0.7271, 0.4544], ["Hf", 0.8575, 0.2224, 0.4915], ["O", 0.2953, 0.9055, 0.7641], ["Hf", 0.1412, 0.5155, 0.3086], ["O", 0.9541, 0.791, 0.8843], ["Mg", 0.032, 0.657, 0.6262], ["O", 0.9554, 0.2791, 0.4136], ["O", 0.386, 0.0718, 0.3828], ["O", 0.748, 0.012, 0.5139], ["Mg", 0.3191, 0.1914, 0.4168], ["Mg", 0.5525, 0.8235, 0.6206], ["Mg", 0.7166, 0.4218, 0.6853], ["Mg", 0.227, 0.5481, 0.8302], ["O", 0.1442, 0.3634, 0.87], ["Hf", 0.6962, 0.8189, 0.3245], ["Mg", 0.3716, 0.1207, 0.3054], ["Hf", 0.4041, 0.6924, 0.3991], ["Hf", 0.9701, 0.2196, 0.8331], ["O", 0.5273, 0.312, 0.7159], ["Hf", 0.893, 0.1482, 0.3454], ["O", 0.7018, 0.494, 0.8644], ["O", 0.5511, 0.8807, 0.357], ["Mg", 0.2391, 0.8976, 0.4222], ["O", 0.235, 0.1435, 0.7023], ["O", 0.4335, 0.7204, 0.7988], ["Mg", 0.0268, 0.9574, 0.2827], ["O", 0.174, 0.0221, 0.4662], ["O", 0.9422, 0.2465, 0.7537], ["Mg", 0.8246, 0.9671, 0.5885], ["O", 0.4246, 0.8604, 0.5715], ["Mg", 0.7521, 0.6711, 0.8951], ["Mg", 0.6677, 0.162, 0.6264], ["O", 0.7498, 0.677, 0.3088], ["O", 0.2764, 0.721, 0.3381], ["O", 0.6554, 0.5099, 0.5106], ["H", 0.603, 0.8088, 0.2194], ["H", 0.3891, 0.554, 0.2554], ["H", 0.9624, 0.7351, 0.2184], ["H", 0.0899, 0.6117, 0.2123], ["H", 0.0152, 0.8182, 0.916], ["H", 0.252, 0.0578, 0.8967], ["H", 0.8051, 0.269, 0.9005], ["H", 0.5692, 0.9693, 0.9195]]}, "definitions": "The barrier for holes is the channel's valence edge less the insulator's, and that for electrons is the insulator's conduction edge less the channel's. By our own rule, the glass's valence edge passes over one filled level for every 20 anions, which in oxides usually puts it 0.2 to 0.7 eV under the highest, and with nitrogen can put it further. Its conduction edge passes over up to as many empty levels that are spread over fewer than ten atoms.", "run_times": ["r²SCAN and HSE06 on the channel in our DFT code, 2 runs (3 to 12 atoms): 8 to 30 s each on 16 vCPUs (AMD EPYC, Intel Xeon).", "melt, quench and vibrations of the glass with PET-MAD, 6 runs (115 atoms): 2,476 to 5,601 s each on 4 vCPUs (AMD EPYC).", "r²SCAN relaxation of the glass in our DFT code, 6 runs (115 atoms): 113 to 581 s each on 16 vCPUs (AMD EPYC, Intel Xeon).", "levels of the glass in our DFT code, once with HSE06 and twice with dielectric-dependent PBE0, 6 runs (115 atoms): 352 to 670 s each on 16 vCPUs (AMD EPYC, Intel Xeon).", "melt and quench of the film with PET-MAD, 16 runs (141 atoms): 2,370 to 2,700 s each on 4 vCPUs (AMD EPYC).", "relaxation of the sheet on the film with PET-MAD and D3, 16 runs (177 atoms): 572 to 743 s each on 4 vCPUs (AMD EPYC).", "r²SCAN+rVV10 relaxation of the stack in our DFT code, 16 runs (177 atoms): 87 to 175 s each on 16 vCPUs (AMD EPYC, Intel Xeon)."]}